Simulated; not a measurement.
{"formula": "Mg4Te3S", "space_group": "Pmn2_1", "property": "Seebeck coefficient against doping and temperature", "of": {"carriers": "holes"}, "method": {"name": "Boltzmann equation at a constant relaxation time, on r²SCAN's bands with spin–orbit coupling and without rVV10", "program": "The DFT code and BoltzTraP2 26.3.1", "known_error": "In our only tests with gaps over 1 eV in r²SCAN, on three oxides and TiCoSb, whose gaps reach 2.2 eV, it fell short of all 14 measured coefficients, typically by a third. Our checks add no k-points between the lines that a note describes, so a value can occasionally be off by several times what they show, above all where many bands cross near an edge, as in a supercell."}, "notes": ["Each mass is that of one parabolic band with as many holes and the same conductivity or Seebeck coefficient.", "The values without an axis are for grains of all orientations side by side.", "While one sign of carrier conducts, the coefficient depends on how the relaxation time changes with energy, and not on its length. The second set of values has scattering in proportion to the density of states, which in doped crystals missed measurements by more, nearly always falling short, and sometimes had the wrong sign.", "The highest power factor is sought among the dopings of 10¹⁷ to 10²¹ per cm³ that give the coefficient the carriers' own sign, and leave the Fermi level within 0.5 eV of the gap.", "Doping only moves the Fermi level in the static crystal's bands, which is crude at 10²¹ per cm³. Phonon drag and polarons are left out, and whether the crystal can be so doped or so heated isn't calculated.", "The remaining notes are on the crystal's structure and ground state.", "The gap in r²SCAN+rVV10 is typically 20 to 30% too narrow, by our tests.", "With spin–orbit coupling a gap in r²SCAN+rVV10 is usually too narrow, so it needn't be nearer the real one than the gap without."], "caution": "The crystal's structure or ground state is in some doubt; see the notes after the results.", "structure": {"cell": {"a": 8.837, "b": 7.648, "c": 7.172}, "sites": [["Mg", "2a", 0, 0.1335, 0], ["Mg", "2a", 0, 0.8259, 0.4546], ["Mg", "4b", 0.2308, 0.6783, 0.0009], ["Te", "2a", 0, 0.1581, 0.6114], ["Te", "4b", 0.2481, 0.3301, 0.1127], ["S", "2a", 0, 0.8285, 0.1112]], "relaxed_in": "r²SCAN+rVV10", "starting_structure": "a calculated one from the Alexandria database"}, "values": {"net_doping_per_cm3": [1e+18, 1e+19, 1e+20, 1e+21], "seebeck_coefficient_microvolt_per_K": {"300 K": [585, 389, 210, 75], "600 K": [695, 497, 303, 128], "900 K": [743, 545, 348, 158]}, "seebeck_coefficient_with_scattering_by_density_of_states_microvolt_per_K": {"300 K": [489, 294, 127, 38], "600 K": [614, 417, 227, 78], "900 K": [679, 481, 286, 110]}, "seebeck_coefficient_by_axis_microvolt_per_K": {"a": {"300 K": [559, 363, 185, 65], "600 K": [676, 478, 286, 124], "900 K": [733, 535, 339, 155]}, "b": {"300 K": [622, 426, 238, 77], "600 K": [707, 508, 311, 122], "900 K": [743, 544, 346, 150]}, "c": {"300 K": [619, 423, 238, 86], "600 K": [717, 519, 323, 137], "900 K": [758, 559, 361, 167]}}, "conductivity_over_relaxation_time_1e18_per_ohm_m_s": {"300 K": [0.017, 0.17, 1.6, 12], "600 K": [0.013, 0.13, 1.3, 11], "900 K": [0.011, 0.11, 1.1, 9.4]}, "conductivity_over_relaxation_time_by_axis_1e18_per_ohm_m_s": {"a": {"300 K": [0.03, 0.29, 2.5, 15], "600 K": [0.019, 0.19, 1.8, 14], "900 K": [0.014, 0.14, 1.4, 12]}, "b": {"300 K": [0.0096, 0.096, 0.98, 9.4], "600 K": [0.009, 0.09, 0.89, 8.0], "900 K": [0.0075, 0.075, 0.74, 6.5]}, "c": {"300 K": [0.012, 0.12, 1.2, 12], "600 K": [0.012, 0.12, 1.2, 11], "900 K": [0.011, 0.11, 1.0, 9.7]}}, "fermi_level_below_the_valence_band_top_eV": {"300 K": [-0.11, -0.05, 0.02, 0.14], "600 K": [-0.28, -0.17, -0.04, 0.12], "900 K": [-0.49, -0.31, -0.13, 0.08]}, "conductivity_mass_in_electron_masses": {"300 K": [1.6, 1.6, 1.8, 2.3], "600 K": [2.1, 2.1, 2.2, 2.6], "900 K": [2.6, 2.6, 2.6, 3.0]}, "seebeck_mass_in_electron_masses": {"300 K": [2.0, 2.1, 2.2, 2.6], "600 K": [2.4, 2.4, 2.4, 2.4], "900 K": [2.3, 2.3, 2.3, 2.2]}, "highest_power_factor_over_relaxation_time_1e10_W_per_m_K2_s": {"300 K": 8.4, "600 K": 19, "900 K": 24}, "doping_at_that_power_factor_per_cm3": {"300 K": 4e+20, "600 K": 6e+20, "900 K": 8e+20}, "seebeck_coefficient_at_that_power_factor_microvolt_per_K": {"300 K": 130, "600 K": 160, "900 K": 179}, "gap_of_these_bands_eV": 2.95}, "ground_state": {"method": "r²SCAN+rVV10", "program": "dft", "energy_above_hull_meV_per_atom": 28, "magnetic_order": "none"}, "notes_on_the_results": {"notes": ["The bands have a gap of 2.95 eV, against a gap of 3.13 eV without spin–orbit coupling.", "Within 0.3 eV of their top, the valence bands have maxima at Γ (one valley), at Γ (one valley, 0.05 eV lower), at the zone-boundary point k = (0, 0, 0.5) (one valley, in one spin–orbit branch, 0.15 eV lower), at the zone-boundary point k = (0, 0.5, 0) (one valley, 0.15 eV lower) and further off at other points. Here k is in the reciprocal axes of the conventional cell. Valleys with a barrier of under 15 meV between them count as one. Where the coupling parts the spins, a valley that is named for a point may lie beside it. Where two bands cross, the interpolation can make the crossing look like a valley.", "The sums count the calculated bands' states within 1.2 eV of the band edges, with BoltzTraP2's limit on the Fermi function's argument (fd._FD_XMAX) set to 60. For the second set, our script finds the mean squared velocity at each energy in bins of 0.005 meV, on up to eight randomly shifted k-meshes.", "BoltzTraP2 interpolated the bands from 274 k-points that symmetry leaves distinct, and misses further points near the edges by about 1 meV. The crystal's lattice planes lie up to 8.8 Å apart, so each k-point near a band edge was put on a line of 12 across the zone, at right angles to those planes. As a check, the sums were repeated with lines of half as many, and with a Fourier series that is smoother from one line to the next, each time with other random shifts. That changes the given tables of Seebeck coefficients and conductivities by 2% or less, with a coefficient's size taken as at least 86 μV/K and at most 500.", "The remaining notes are on the crystal's structure and ground state.", "Learned potentials relaxed some other structures of this formula and put them higher, and DFT didn't calculate them, so one may still be lower."]}, "run_times": {"this_property": ["r²SCAN single point, 2 runs (16 atoms): 15 s (24 k-points) and 38 s (96 k-points) on 4 vCPUs (AMD EPYC).", "r²SCAN single point with band energies (16 atoms, 24 k-points, bands at 57 k-points): 16 s on 16 vCPUs (AMD EPYC).", "r²SCAN single point with band energies (16 atoms, 24 k-points, bands at 11 k-points): 25 s on 4 vCPUs (AMD EPYC).", "r²SCAN+SOC single point with band energies, 3 runs (16 atoms, 24 k-points): from 37 s (bands at 26 k-points) to 57 s (bands at 44 k-points) on 16 vCPUs (AMD EPYC), summing to 2.2 min.", "r²SCAN+SOC single point with band energies, 2 runs (16 atoms, 24 k-points): 4.3 min (bands at 105 k-points) and 6.4 min (bands at 104 k-points) on 16 vCPUs (Intel Xeon).", "BoltzTraP2, band interpolation and Boltzmann transport, 3 runs (16 atoms, 32 bands): from 22 s (190 irreducible k-points) to 34 s (274 irreducible k-points) on 4 vCPUs (AMD EPYC), summing to 80 s.", "BoltzTraP2, band interpolation and search for valleys (16 atoms, 32 bands, 71 irreducible k-points): 2 s on 4 vCPUs (AMD EPYC).", "Together these used 3.7 vCPU-hours."]}}